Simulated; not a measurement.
{"formula": "MoAs2", "space_group": "C2/m", "property": "electric field gradients and quadrupole couplings", "method": {"name": "r²SCAN", "program": "dft", "known_error": "In our tests on 74 crystals, 83 quadrupole couplings of various elements lay typically 10% from the measured ones, and within 25% four times in five, though small ones can be far off."}, "notes": ["The gradients are for atoms at rest. Vzz is the tensor's principal value of largest size. A coupling is the size of eQVzz/h, for the isotope's tabulated quadrupole moment Q (Stone, IAEA, INDC(NDS)-0833, 2021). A site's number counts its element's sites in the structure's order."], "caution": "Some of these results are doubtful; see the notes after them.", "structure": {"cell": {"a": 9.065, "b": 3.328, "c": 7.74, "beta": 119.33}, "sites": [["Mo", "4i", 0.1543, 0, 0.2022], ["As", "4i", 0.1457, 0, 0.5316], ["As", "4i", 0.4031, 0, 0.1049]], "relaxed_in": "r²SCAN", "starting_structure": "a measured one from the Crystallography Open Database"}, "values": {"sites": {"Mo": {"Vzz_1e21_V_per_m2": 5.57, "asymmetry": 0.81, "isotope": "95Mo", "quadrupole_coupling_size_MHz": 2.96, "highest_NQR_line_MHz": 0.808}, "As1": {"Vzz_1e21_V_per_m2": -15.7, "asymmetry": 0.74, "Vzz_axis": "at 79° to its shortest bond (to As)", "isotope": "75As", "quadrupole_coupling_size_MHz": 118, "highest_NQR_line_MHz": 64.2}, "As2": {"Vzz_1e21_V_per_m2": -4.65, "asymmetry": 0.42, "Vzz_axis": "along its bonds to As and Mo", "isotope": "75As", "quadrupole_coupling_size_MHz": 35.0, "highest_NQR_line_MHz": 18.0}}}, "ground_state": {"method": "r²SCAN", "program": "dft", "energy_above_hull_meV_per_atom": 0, "magnetic_order": "none"}, "notes_on_the_results": {"notes": ["By Löwdin's projections, As1's p orbital along the axis of Vzz holds 1.26 electrons, and the two across it 1.04 each on average; As2's p orbital along the axis of Vzz holds 1.17 electrons, and the two across it 1.11 each on average. These counts move charge from anions to cations, so they compare only between sites with like neighbours, and to about 0.03 electron. They can explain a change of tens of percent in a gradient, but no smaller one.", "At Mo, a coarser mesh of k-points may change the gradient by up to a quarter, or by 0.04 × 10²¹ V/m² where it is small.", "Where the asymmetry is near 1, Vzz's sign and axis say little.", "The remaining notes are on the crystal's structure and ground state.", "The crystal's relaxation began in space group C2 with 6 atoms in the primitive cell, and ended within 0.03 Å of the higher symmetry of space group C2/m.", "Learned potentials relaxed some other structures of this formula and put them higher, and DFT didn't calculate them, so one may still be lower."]}, "run_times": {"this_property": ["r²SCAN single point with electric field gradients, 2 runs (6 atoms): 17 s (4,320 k-points) and 18 s (1,920 k-points) on 16 vCPUs.", "r²SCAN single point (6 atoms, 900 k-points): 19 s on 4 vCPUs (AMD EPYC).", "Together these used 11 vCPU-minutes."]}}